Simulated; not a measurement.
{"formula": "Sr2TaVO6", "space_group": "I4/m", "property": "orbital make-up of the electronic states", "method": {"name": "r²SCAN+U (U = 1 eV on V), with Löwdin's projections of the states", "program": "our DFT code", "known_error": "In our tests on eleven compounds of Cr to Ni, VASP's U, which acts on other orbitals than our DFT code's, gave the d states 1 to 9 points more of the valence edge, in one made the lowest empty state another band's, and moved the d states' centre up by up to 0.4 eV and the anion's p down by up to 0.6 in the five where those were compared, while another choice of orbitals often changes a share by 10 to 60% of itself."}, "notes": ["Our DFT code projects the states on free atoms' orbitals, made orthogonal by Löwdin's method, and our own script averages over energy, so counts and shares are approximate.", "A shell's centre is the mean energy of the middle 80% of its filled states, over all its element's atoms, and its marks are the means around their 10% and 90% points. Its count includes its share of the bonds, so a formally empty shell has one too.", "What a shell has below the lowest energy that is counted, as in the 2s bands of N, O and F, is left out, so its count can be short.", "Energies are from the valence-band top, and states are counted down to −12 eV. A shell may have gaps between its marks, so its centre is a mean and needn't be a level. Weight in a distant band can pull a mark far out, and the centre too.", "The U lowers the filled states of the shell that it acts on and raises the empty ones, so these figures depend on its size.", "The shares of the highest filled and the lowest empty state are means over any states that are degenerate with them. Those within 0.3 eV can differ, since a flatter band nearby can outweigh that state.", "The rest of the states lies in shells that aren't named, such as most elements' outer s, or in no orbital, as between the atoms. Most metals' empty p shells aren't projected on, so their neighbours' counts and shares take in part of that weight.", "The empty d shell of Sr is projected on for the shares, and not for the counts.", "The d shell of Sr is wide enough to take in part of the neighbours' states, so its weight in the filled states can be too high.", "These states are calculated without spin–orbit coupling, which would split Ta 5d.", "The remaining notes are on the crystal's structure and ground state.", "In our tests on oxides, the gap in r²SCAN with a U missed measured ones by 0.5 eV on average, and was about as often too wide as too narrow.", "r²SCAN+U can choose the wrong magnetic order, or give one to a crystal that really has none.", "With a U, an order of the d orbitals can distort a crystal far more than it really does."], "caution": "The crystal's structure or ground state is in some doubt; see the notes after the results.", "structure": {"cell": {"a": 5.548, "c": 8.092}, "sites": [["Sr", "4d", 0, 0.5, 0.25], ["Ta", "2a", 0, 0, 0], ["V", "2b", 0, 0, 0.5], ["O", "4e", 0, 0, 0.2447], ["O", "8h", 0.2141, 0.2861, 0]], "relaxed_in": "r²SCAN+U (U = 1 eV on V)", "starting_structure": "a calculated one from the Materials Project"}, "values": {"filled_shells": {"Ta 5d": {"electrons_per_atom": 2.4, "centre_eV": -5.42, "lower_mark_eV": -6.3, "upper_mark_eV": -3.6}, "V 3d": {"electrons_per_atom": 3.1, "centre_eV": -2.41, "lower_mark_eV": -5.8, "upper_mark_eV": -0.1}, "O 2p": {"electrons_per_atom": 5.1, "centre_eV": -3.96, "lower_mark_eV": -6.0, "upper_mark_eV": -2.3}}, "shares_within_0.3_eV_of_the_valence_band_top_percent": {"V 3d": 73, "O 2p": 21, "Ta 5d": 4, "Sr 4d": 2, "the rest": 1}, "shares_within_0.3_eV_of_the_conduction_band_bottom_percent": {"V 3d": 73, "Ta 5d": 21, "O 2p": 4, "Sr 4d": 2}, "shares_of_the_highest_filled_state_percent": {"V 3d": 75, "O 2p": 21, "Sr 4d": 3, "the rest": 1}, "shares_of_the_lowest_empty_state_percent": {"V 3d": 73, "Ta 5d": 25, "Sr 4d": 2}}, "ground_state": {"method": "r²SCAN+U", "program": "our DFT code", "energy_above_hull_meV_per_atom": 0, "magnetic_order": "antiferromagnetic"}, "notes_on_the_results": {"notes": ["The remaining notes are on the crystal's structure and ground state.", "The crystal's relaxation began in space group I4/mmm with 10 atoms in the primitive cell, and didn't keep that symmetry.", "The electrons with a U may settle in several states, and this is the lowest that a search found in this cell."]}, "run_times": {"this_property": ["Our DFT code, r²SCAN+U single point with density of states, 2 runs (20 atoms, 144 k-points, 700-point k-mesh for the density of states, spin-polarised): 4.0 to 4.7 min each on 16 vCPUs (Intel Xeon).", "Of these, the runs added for the analysis of the shells (methods run: r²SCAN+U) used 75 vCPU-minutes.", "Of these, the runs added for the analysis of the band edges (methods run: r²SCAN+U) used 64 vCPU-minutes.", "A calculation may also rest on runs that weren't added for it."]}}